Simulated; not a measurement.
{"material": "Al0.83Sc0.17N with In on 12.5% of the cation sites, stress-free", "wanted": "its permittivity, stiffness and piezoelectric constants", "series": ["Wurtzites with 6 In on cation sites, in a cell of 48 formula units, stress-free: the host changes", "Al0.83Sc0.17N with 6 X on cation sites, in a cell of 48 formula units, stress-free: the element X changes", "Al0.83Sc0.17N with n In on cation sites, in a cell of 48 formula units, stress-free: the number n changes"], "method": "Plane-wave PAW DFT in our DFT code, at 0 K, in a neutral periodic cell of 48 formula units, Al34Sc8In6N48, with a smooth cutoff centred at 570 eV (510 in HSE06). Structures were searched with the learned potential PET-MAD, and relaxed on the forces of r²SCAN+rVV10. The cations are in one fixed quasi-random arrangement. The cell's a and c are relaxed, and it keeps its hexagonal shape. Values in r²SCAN, PBEsol, LDA and HSE06 are each relaxed again in that functional, on its own lattice. Gaps are between the last filled and the first empty level on four k-points that include Γ, after a search for lower electronic states. Optical permittivities and Born charges are by perturbation theory, on k-points that our DFT code refines. The ions' harmonic response, the stiffness and the Berry phases are by finite differences on the k-point (¼, ¼, ¼), and in HSE06 on those four points.", "definitions": "Permittivities are relative and at fixed strain, stiffnesses are at fixed field, and piezoelectric constants are the proper ones. All are those of one domain, with no part from moving walls, hopping defects or a change of phase. Axis 3 is c, from a cation to the anion that it bonds along c, and the tensors are averaged about it. d33f = e33/C33 and e31f = e31 − e33·C13/C33 are a clamped film's, kt² = e33²/(e33² + ε₀·ε33·C33), and the sound speed is the longitudinal one at open circuit. The effective polar frequency is that at which one vibration with all the Born charges' strength would give the ions' part of the permittivity. The shifts are means along axis 3, for a field or a strain along it, and linearity is tested only there. Coordinations are Hoppe's effective ones.", "known_errors": ["Mean errors of r²SCAN+rVV10 against measurements at room temperature, with marks that were set beforehand: undoped wurtzites' stiffness, 5% on 15 values (mark 10%); undoped wurtzites' piezoelectric constants, 17% on 6 values (mark 20%); undoped wurtzites' static permittivity, 8% on 5 values (mark 15%); AlScN's stiffness, 5% on 14 values (mark 10%) and 8% on 6 changes with doping (mark 50%); AlScN's piezoelectric constants e, 10% on 11 values (mark 20%) and 22% on 2 changes with doping (mark 50%); AlScN's piezoelectric constants d, 13% on 7 values (mark 30%); d33 in wurtzite alloys other than AlScN, 57% on 4 values (mark 30%), which misses; their gain in d33, 37% on 6 changes with doping (mark 50%); AlN alloys' coupling, 36% on 7 values (mark 30%) and 65% on 2 changes with doping (mark 50%), which misses; AlN alloys' sound speed, 6% on 5 values (mark 7%) and 20% on 3 changes with doping (mark 50%); AlN alloys' static permittivity, 19% on 8 values (mark 20%); wurtzites' optical permittivity, 12% on 11 values (mark 10%) and 37% on 5 changes with doping (mark 50%), which misses.", "For AlN and its alloys alone, the sizes were off by these amounts: static permittivity −35 to +15% (9 values); constants e −13 to +24% (14 values); constants d −22 to +28% (9 values); coupling −4 to +94% (7 values); stiffness −16 to +14% (19 values); optical permittivity −6 to −3% (3 values).", "Most alloys' measured values are films' or resonators', and laboratories differ by up to about half, so that error may not all be the method's. Strained films, GaN's piezoelectric constants and hosts other than AlN, GaN and ZnO weren't checked against measurements.", "Against denser k-meshes, in three alloys, the semilocal permittivities, stiffnesses and e33 moved by 0.2% at most, and the shears' e by under 2%.", "In 8 polar cells VASP, along our DFT code's patterns of shifts, differed on average by 12.6% in the ions' part of ε33, 1.2% in e33 and 0.3% in C33.", "In 12 nitride alloys, the standard deviation between two or three quasi-random arrangements was 0 to 8% in e33, 1 to 12% in d33f and 0 to 5% in ε33."], "phases": {"wurtzite": {"static_permittivity_33": {"r²SCAN+rVV10": 11.23, "r²SCAN": 11.27, "PBEsol": 11.94, "LDA": 11.64, "HSE06": 11.08}, "static_permittivity_11": {"r²SCAN+rVV10": 9.07, "r²SCAN": 9.11, "PBEsol": 9.63, "LDA": 9.4, "HSE06": 8.91}, "optical_permittivity_33": {"r²SCAN+rVV10": 5.09, "r²SCAN": 5.07, "PBEsol": 5.57, "LDA": 5.47, "HSE06": 4.88}, "optical_permittivity_11": {"r²SCAN+rVV10": 4.88, "r²SCAN": 4.86, "PBEsol": 5.3, "LDA": 5.22, "HSE06": 4.68}, "e33_C_per_m2": {"r²SCAN+rVV10": 1.79, "r²SCAN": 1.73, "PBEsol": 1.83, "LDA": 1.91, "HSE06": 1.78}, "e31_C_per_m2": {"r²SCAN+rVV10": -0.66, "r²SCAN": -0.63, "PBEsol": -0.67, "LDA": -0.71, "HSE06": -0.65}, "e15_C_per_m2": {"r²SCAN+rVV10": -0.33, "r²SCAN": -0.31, "PBEsol": -0.34, "LDA": -0.36, "HSE06": -0.32}, "d33_pm_per_V": {"r²SCAN+rVV10": 9.9, "r²SCAN": 9.4, "PBEsol": 11.2, "LDA": 11.4, "HSE06": 9.8}, "d31_pm_per_V": {"r²SCAN+rVV10": -4.0, "r²SCAN": -3.8, "PBEsol": -4.5, "LDA": -4.6, "HSE06": -3.9}, "d15_pm_per_V": {"r²SCAN+rVV10": -3.4, "r²SCAN": -3.2, "PBEsol": -3.8, "LDA": -3.9, "HSE06": -3.2}, "d33f_pm_per_V": {"r²SCAN+rVV10": 6.4, "r²SCAN": 6.16, "PBEsol": 7.03, "LDA": 7.07, "HSE06": 6.38}, "e31f_C_per_m2": {"r²SCAN+rVV10": -1.44, "r²SCAN": -1.37, "PBEsol": -1.51, "LDA": -1.6, "HSE06": -1.42}, "thickness_coupling_kt2_percent": {"r²SCAN+rVV10": 10.3, "r²SCAN": 9.6, "PBEsol": 10.8, "LDA": 11.6, "HSE06": 10.4}, "C33_GPa": {"r²SCAN+rVV10": 280, "r²SCAN": 280, "PBEsol": 260, "LDA": 270, "HSE06": 280}, "C11_GPa": {"r²SCAN+rVV10": 324, "r²SCAN": 323, "PBEsol": 304, "LDA": 319, "HSE06": 327}, "C12_GPa": {"r²SCAN+rVV10": 142, "r²SCAN": 138, "PBEsol": 137, "LDA": 146, "HSE06": 140}, "C13_GPa": {"r²SCAN+rVV10": 122, "r²SCAN": 119, "PBEsol": 119, "LDA": 127, "HSE06": 121}, "C44_GPa": {"r²SCAN+rVV10": 96, "r²SCAN": 97, "PBEsol": 88, "LDA": 92, "HSE06": 98}, "sound_speed_along_c_km_per_s": {"r²SCAN+rVV10": 8.87, "r²SCAN": 8.87, "PBEsol": 8.59, "LDA": 8.69, "HSE06": 8.87}, "gap_eV": {"r²SCAN+rVV10": 3.47, "r²SCAN": 3.48, "PBEsol": 2.93, "LDA": 3.12, "HSE06": 4.24}, "lattice_constants_A": {"r²SCAN+rVV10": [3.229, 5.104], "r²SCAN": [3.233, 5.114], "PBEsol": [3.233, 5.108], "LDA": [3.207, 5.065], "HSE06": [3.23, 5.102]}, "what_explains_them_in_r²SCAN+rVV10": {"c_over_a": 1.581, "mean_u": 0.3854, "least_and_most_buckling_of_a_column_A": [0.39, 0.69], "volume_per_cation_site_A3": 23.04, "density_g_per_cm3": 3.962, "by_element": {"Al": {"coordination": 4.0, "bond_A": 1.905, "bader_charge_e": 2.49, "born_charge_11_33_e": [2.6, 2.72], "shift_against_N_pm_per_MV_per_cm": 0.23, "shift_against_N_pm_per_percent_of_strain": 0.83}, "In": {"coordination": 4.0, "bond_A": 2.121, "bader_charge_e": 1.54, "born_charge_11_33_e": [2.64, 2.87], "shift_against_N_pm_per_MV_per_cm": 0.31, "shift_against_N_pm_per_percent_of_strain": 1.62}, "Sc": {"coordination": 4.0, "bond_A": 2.074, "bader_charge_e": 1.89, "born_charge_11_33_e": [3.0, 3.24], "shift_against_N_pm_per_MV_per_cm": 0.4, "shift_against_N_pm_per_percent_of_strain": 2.29}, "N": {"coordination": 3.8, "bond_A": 1.939, "bader_charge_e": -2.27, "born_charge_11_33_e": [-2.67, -2.83]}}, "largest_shear_stress_that_the_held_shape_leaves_GPa": 0.5, "effective_polar_frequency_11_33_per_cm": [610, 533], "ions'_part_of_the_permittivity_33": {"linear": 6.14, "between fields of ±1 MV/cm": 6.13}, "with_the_ions_clamped": {"e33_C_per_m2": -0.56, "C33_GPa": 399}, "ions'_part_of_e33_C_per_m2": {"linear": 2.35, "between strains of ±0.5%": 2.35}}}}, "changes": {"from": "AlN with Sc on 16.7% of the cation sites, stress-free", "the wurtzite phase's static permittivity along c": {"r²SCAN+rVV10": 0.31, "r²SCAN": 0.33, "PBEsol": 0.28, "LDA": 0.23, "HSE06": 0.22, "methods_agree_on_the_sign": "yes"}, "the wurtzite phase's e33, in C/m²": {"r²SCAN+rVV10": -0.2, "r²SCAN": -0.19, "PBEsol": -0.25, "LDA": -0.27, "HSE06": -0.23, "methods_agree_on_the_sign": "yes"}, "the wurtzite phase's d33 with its plane clamped, in pm/V": {"r²SCAN+rVV10": -0.58, "r²SCAN": -0.55, "PBEsol": -0.96, "LDA": -1.03, "HSE06": -0.73, "methods_agree_on_the_sign": "yes"}, "the wurtzite phase's thickness coupling kt², in %": {"r²SCAN+rVV10": -2.3, "r²SCAN": -2.2, "PBEsol": -3.0, "LDA": -3.3, "HSE06": -2.5, "methods_agree_on_the_sign": "yes"}, "the wurtzite phase's C33, in GPa": {"r²SCAN+rVV10": -5, "r²SCAN": -7, "PBEsol": 0, "LDA": 1, "HSE06": -3, "methods_agree_on_the_sign": "too close to tell"}}, "r²SCAN+rVV10_structure_of_the_wurtzite_phase": {"cell_A": [[9.686, 0.0, 0.0], [0.0, 11.184, 0.0], [0.0, 0.0, 10.208]], "fractional_positions": {"Al": "0.0042 0.9999 0.0011; 0.1664 0.2446 0.0054; 0.9977 0.1609 0.2470; 0.1662 0.4085 0.2470; 0.9936 0.0007 0.4990; 0.9983 0.1567 0.7553; 0.0075 0.4997 0.0050; 0.1654 0.7555 0.9969; 0.1622 0.9248 0.2483; 0.9992 0.5013 0.5031; 0.1616 0.7577 0.5060; 0.9995 0.6736 0.7558; 0.1626 0.9212 0.7521; 0.3290 0.9980 0.0022; 0.4976 0.2477 0.0023; 0.3368 0.1664 0.2440; 0.5012 0.4040 0.2568; 0.5067 0.2423 0.4991; 0.3361 0.1555 0.7577; 0.3310 0.4950 0.0156; 0.4955 0.7572 0.9990; 0.5031 0.9238 0.2504; 0.5025 0.7555 0.5033; 0.5000 0.9193 0.7497; 0.8366 0.2446 0.0021; 0.6662 0.1634 0.2523; 0.6700 0.0025 0.5006; 0.8310 0.2438 0.5005; 0.6669 0.1614 0.7476; 0.8384 0.7575 0.9940; 0.8336 0.9271 0.2478; 0.6661 0.4980 0.5024; 0.6676 0.6775 0.7539; 0.8377 0.9193 0.7526", "In": "0.1654 0.2441 0.4978; 0.1680 0.4123 0.7578; 0.0023 0.6723 0.2471; 0.8352 0.4133 0.7467; 0.6630 0.5000 0.9972; 0.8291 0.7521 0.5053", "Sc": "0.3343 0.9954 0.4926; 0.4992 0.4092 0.7426; 0.3320 0.6756 0.2403; 0.3341 0.5048 0.4805; 0.3339 0.6736 0.7482; 0.6661 0.0016 0.9931; 0.8359 0.4084 0.2510; 0.6637 0.6726 0.2441", "N": "0.0004 0.0022 0.1873; 0.1653 0.2429 0.1942; 0.9833 0.1582 0.4325; 0.1507 0.4218 0.4314; 0.9988 0.9988 0.6885; 0.1674 0.2279 0.7067; 0.0010 0.1636 0.9432; 0.1691 0.4124 0.9657; 0.0122 0.4927 0.1862; 0.1691 0.7724 0.1779; 0.0129 0.6615 0.4530; 0.1480 0.9153 0.4352; 0.0041 0.5179 0.6864; 0.1531 0.7620 0.6936; 0.0024 0.6653 0.9451; 0.1659 0.9194 0.9397; 0.3330 0.0021 0.1948; 0.5033 0.2445 0.1895; 0.3510 0.1685 0.4274; 0.5144 0.4037 0.4457; 0.3317 0.9952 0.6984; 0.4988 0.2283 0.6856; 0.3334 0.1627 0.9473; 0.4787 0.4075 0.9462; 0.3361 0.4854 0.2066; 0.4992 0.7696 0.1815; 0.3312 0.6910 0.4501; 0.5178 0.9135 0.4375; 0.3368 0.5043 0.6800; 0.5131 0.7615 0.6892; 0.3320 0.6622 0.9612; 0.4847 0.9148 0.9356; 0.6655 0.0038 0.1965; 0.8319 0.2325 0.1874; 0.6686 0.1648 0.4411; 0.8338 0.4142 0.4603; 0.6693 0.9975 0.6958; 0.8354 0.2300 0.6865; 0.6664 0.1815 0.9340; 0.8524 0.4082 0.9577; 0.6547 0.4924 0.2051; 0.8308 0.7704 0.1796; 0.6481 0.6575 0.4455; 0.8313 0.9307 0.4353; 0.6622 0.5182 0.6903; 0.8345 0.7548 0.7138; 0.6650 0.6858 0.9417; 0.8485 0.9181 0.9370"}}, "run_times": ["one phase's search with PET-MAD, and its r²SCAN+rVV10 relaxations in our DFT code, 2 runs (96 atoms): 94 to 144 s each on 8 vCPUs (AMD EPYC).", "r²SCAN+rVV10 relaxations and responses to fields and strains, for 1 phase, in our DFT code (96 atoms): 81 s on one H200.", "the phases relaxed again in r²SCAN, in our DFT code, with steps from PET-MAD (96 atoms): 64 s on 8 vCPUs (AMD EPYC).", "r²SCAN relaxations and responses to fields and strains, for 1 phase, in our DFT code (96 atoms): 36 s on one H200.", "the phases relaxed again in PBEsol, in our DFT code, with steps from PET-MAD (96 atoms): 59 s on 8 vCPUs (AMD EPYC).", "PBEsol relaxations and responses to fields and strains, for 1 phase, in our DFT code (96 atoms): 43 s on one H100.", "the phases relaxed again in LDA, in our DFT code, with steps from PET-MAD (96 atoms): 60 s on 8 vCPUs (AMD EPYC).", "LDA relaxations and responses to fields and strains, for 1 phase, in our DFT code (96 atoms): 32 s on one H200.", "HSE06 relaxations and responses to fields and strains, for 1 phase, in our DFT code (96 atoms): 127 s on one H200."]}